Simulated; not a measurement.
{"formula": "CaMn2Bi2", "space_group": "P2_1/m", "property": "band gap", "method": {"name": "HSE06, without phonons or spin–orbit coupling", "program": "dft", "known_error": "In our tests on 44 magnetic insulators of 3d metals, HSE06 missed the measured gap, mostly an edge of absorption, by 0.7 eV on average, and was usually too wide."}, "notes": ["Spin–orbit coupling, which is left out, may narrow or close this gap.", "In our tests on 266 insulators with bismuth, it took 0.45 eV off the gap in the median, and up to 1.7.", "HSE06's band edges were sought on its k-mesh, at points where the ground state's bands lie at or near their edges, and where its own levels pointed to a narrower gap. So a place that symmetry doesn't fix is usually taken from those bands, and is only rough.", "HSE06 can hold up moments and open a false gap in a compound that is really a metal, as many with one d electron or a mixed valence are.", "HSE06 with spin–orbit coupling isn't set up here for magnets.", "Coordinates of k are in the reciprocal axes of the conventional cell.", "The remaining notes are on the crystal's structure and ground state.", "r²SCAN can choose the wrong magnetic order, or give one to a crystal that really has none."], "structure": {"cell": {"a": 7.609, "b": 4.389, "c": 7.949, "beta": 93.73}, "sites": [["Ca", "2e", 0.0162, 0.25, 0.2475], ["Mn", "2e", 0.4961, 0.25, 0.1825], ["Mn", "2e", 0.6205, 0.25, 0.579], ["Bi", "2e", 0.2603, 0.25, 0.6115], ["Bi", "2e", 0.7373, 0.25, 0.9193]], "relaxed_in": "r²SCAN", "starting_structure": "a calculated one from the Open Quantum Materials Database"}, "values": {"band_gap_eV": 0.36, "gap_type": "indirect", "valence_top_at": "near k = (0.23, 0, 0.32)", "conduction_bottom_at": "zone-boundary point k = (0, 0.5, 0.5)", "least_direct_gap_eV": 0.57, "least_direct_gap_at": "Γ", "band_gap_with_spin_orbit_eV": null}, "ground_state": {"method": "r²SCAN", "program": "dft", "energy_above_hull_meV_per_atom": 33, "band_gap_eV": 0.17, "band_gap_with_spin_orbit_eV": 0.0, "magnetic_order": "antiferromagnetic"}, "notes_on_the_results": {"notes": ["The remaining notes are on the crystal's structure and ground state.", "The crystal lies 33 meV per atom above another structure of this formula, one from the Materials Project in space group P-3m1."]}, "run_times": {"this_property": ["HSE06 single point with band energies, 2 runs (10 atoms, 45 k-points, spin-polarised): 85 s (bands at 10 k-points) and 95 s (bands at 7 k-points) on 16 vCPUs (AMD EPYC).", "HSE06 single point (10 atoms, 45 k-points, spin-polarised): 2.2 min on 16 vCPUs (AMD EPYC).", "Together these used 84 vCPU-minutes."]}}